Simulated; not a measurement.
{"formula": "Cu2In2Se3S", "space_group": "C2", "property": "point defect", "of": {"defect": "Tm on In's site"}, "method": {"name": "r²SCAN supercell at one k-point, searched from several starting structures in PBEsol, corrected for its size, and set against HSE06's band edges, with the 4f electrons of Tm held in the core, as many as Tm³⁺ has", "program": "VASP 6.6.1, with our DFT code for the band edges and the permittivity, and pydefect 0.10.1 for the correction", "known_error": "This sort of defect wasn't checked systematically, but donors' levels deeper than 0.1 eV were 0.4 eV from measured ones on average, and anion vacancies' 0.6 eV; any level at which the 4f shell of Tm gains or loses an electron is missing, and so is any charge that needs one; formation energies were 0.5 eV off for Schottky and Frenkel pairs, nearly all in halides, and a like calculation of neutral oxygen vacancies was 0.8 eV off."}, "notes": ["Charges from +2 to −2 were calculated, in a supercell of 48 atoms whose images lie 10.7 Å apart. There, at one mean-value k-point, away from Γ, VASP relaxed 17 defect structures with PBEsol, and then, with r²SCAN, the best at each charge that the defect held. A relaxation stops, often at its first step in the second functional, once it is predicted to gain under 4 meV more in the first or 8 meV in the second, and that gain is counted. One that runs out of steps may have up to 50 meV left. The size correction (after Kumagai and Oba) uses a static permittivity of 12.3 to 13.2 by axis, from our DFT code's perturbation theory with r²SCAN. That functional gives this crystal a direct gap of only 0.15 eV, so the permittivity is a rough one, from a coarse k-mesh that avoids the points of high symmetry.", "The 4f electrons of Tm are held in the core, so any band edge, level or trapping that they would bring is left out.", "An electron that might trap itself beside it wasn't sought. Only the nearest neighbours are listed, so longer bonds may be left out.", "The remaining notes are on the crystal's structure and ground state.", "r²SCAN puts Cu's and Ag's filled d levels too high, so such a compound's gap is typically 0.6 to 1.1 eV too narrow, and can close."], "caution": "Some of these results are doubtful; see the notes after them.", "structure": {"cell": {"a": 12.878, "b": 5.727, "c": 5.736, "beta": 116.42}, "sites": [["Cu", "4c", 0.118, 0, 0.8516], ["In", "4c", 0.1237, 0.4808, 0.3776], ["Se", "2a", 0, 0.7674, 0], ["Se", "4c", 0.2502, 0.2362, 0.2175], ["S", "2b", 0, 0.215, 0.5]], "relaxed_in": "r²SCAN", "starting_structure": "a calculated one, made by putting other elements into a structure from the Materials Project or the Crystallography Open Database and relaxing it with the learned potential PET-OMat"}, "values": {"host_band_gap_eV": 0.88, "stable_charges": [0], "transition_levels": [], "formation_energy_with_fermi_level_at_valence_band_top_eV": {"0": 1.23}, "formation_energy_with_fermi_level_in_mid_gap_eV": 1.23, "growth_for_these_energies": {"favours_the_defect": "most", "chemical_potentials_from_elements_at_0_K_eV": {"Tm": -4.74, "In": -0.86}, "in_equilibrium_with": ["solid CuInS₂ from the Materials Project", "solid TmCuS₂ from the Materials Project"]}}, "ground_state": {"method": "r²SCAN", "program": "our DFT code", "energy_above_hull_meV_per_atom": 2, "magnetic_order": "none"}, "notes_on_the_results": {"notes": ["Aligned by the mean electrostatic potential, HSE06's valence-band top lies 0.60 eV below r²SCAN's, and its conduction-band bottom 0.13 eV above r²SCAN's, whose gap is 0.15 eV with the supercell's settings. Unless it is said below, a deep level stays put while those edges move, so its depth changes by that edge's shift.", "The defect is neutral at every Fermi level, with no level in the gap.", "At a charge of 0, it has 1 S at 2.58 Å and 3 Se at 2.71 Å, where In had 1 S at 2.52 Å and 3 Se at 2.61 Å.", "The competing phases have Tm only as trivalent, so a real phase with another valence could raise the defect's least cost. These energies put the crystal 2 meV per atom above its competing phases of other formulas, which is within the functional's error, so it is taken as level with them, which narrows the chemical potentials' range or fixes them.", "With the Fermi level at the valence-band top, the formation energy is 5.96 eV at a charge of +2 and 5.59 eV at +1. By these runs those charges are never stable, and in a larger cell the defect may not keep them."]}, "run_times": {"this_property": ["Our DFT code, r²SCAN single point (8 atoms, 48 k-points): 13 s on 4 vCPUs (AMD EPYC).", "Our DFT code, HSE06 single point, 2 runs (8 atoms, 75 k-points): 71 s to 1.7 min each on 16 vCPUs (AMD EPYC).", "Our DFT code, HSE06 single point with band energies (8 atoms, 75 k-points, bands at 5 k-points): 98 s on 16 vCPUs (AMD EPYC).", "Our DFT code, r²SCAN single point with band energies (8 atoms, 5×5×5 k-mesh, bands at 4 k-points): 17 s on 4 vCPUs (AMD EPYC).", "Our DFT code, r²SCAN DFPT permittivity and Born charges with their ground state (8 atoms, 50 k-points): 2.9 min on 16 vCPUs (AMD EPYC).", "Our DFT code, r²SCAN DFPT Γ-point phonons with their ground state (8 atoms, 50 k-points): 15 min on 16 vCPUs (AMD EPYC).", "pydefect, finite-size charge corrections, 15 runs: 2 to 3 s each on 4 vCPUs, summing to 31 s.", "Its runs, timed or not, include those on the perfect crystal, and any on an element, but not those behind its hull of competing phases."]}}